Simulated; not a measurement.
{"formula": "Ca8NiN2", "space_group": "C2/m", "property": "magnetic ground state among collinear orders", "method": {"name": "r²SCAN", "program": "dft", "known_error": "On metals of V to Ni other than oxides and halides in our tests, it told rightly whether a magnet has a net moment or is an antiferromagnet in 82 of 96, made strong magnets' net moments 14% too large on average, and gave moments to 13 of 22 that have no magnetic order. Its competing phases and elements may have used any of our builds. Put on one zero, their energies agreed within 0.13 meV per atom in nine of ten, but about one magnetic run in fifty ended in another state."}, "notes": ["The moments are spins alone, and a site's is that within a sphere whose radius is about 0.4 of its atom's shortest bond.", "The polarisation is averaged over about 0.1 eV."], "caution": "Some of these results are doubtful; see the notes after them.", "structure": {"cell": {"a": 13.018, "b": 7.391, "c": 6.488, "beta": 106.14}, "sites": [["Ca", "4i", 0.1344, 0, 0.7326], ["Ca", "4i", 0.3648, 0, 0.2714], ["Ca", "8j", 0.1414, 0.2431, 0.2821], ["Ni", "2a", 0, 0, 0], ["N", "4i", 0.2535, 0, 0.5014]], "relaxed_in": "r²SCAN", "starting_structure": "a calculated one from the Alexandria database"}, "values": {"magnetic_order": "ferromagnetic", "kind_of_order_is_decided_in_this_method": false, "net_moment_μB_per_formula_unit": 0.54, "magnetisation_T": 0.021, "site_moments_μB": {"Ni": 0.09}, "spin_polarisation_at_fermi_level_percent": 6, "list_of_orders": [{"order": "parallel spins", "energy_meV_per_magnetic_atom": 0}, {"order": "no moments", "energy_meV_per_magnetic_atom": 8.2}]}, "ground_state": {"method": "r²SCAN", "program": "dft", "energy_above_hull_meV_per_atom": 119}, "notes_on_the_results": {"notes": ["By their coarse meshes of k-points, the list's energies can be several meV off.", "The magnetic order is undecided, since no order with opposed spins was tried. The values are for parallel spins. DFT often gives a metal weak moments that the real one lacks, so this one's may not be real.", "This is the lowest state found from two collinear starts. The list's distances and energies, per Ni, are from rougher runs with fewer k-points, on the structure relaxed from parallel spins. With the two compared states relaxed and with the full k-points, the best other state lies 10.1 meV per Ni higher. Most of the moment lies outside the spheres of the atoms that count as magnetic, so these energies aren't couplings between those atoms' spins."]}}